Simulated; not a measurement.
{"series": "one dangling bond's passivants (at H186, a dangling bond on C, backed by three Si) in a stack of SiO₂ on the polar faces of 4H-SiC (model 2), by the passivant", "what_changes": "the passivant", "about": "These values are gathered from the members' own records, and the series may have further members that aren't given here. A pair of members is compared in the methods that have both. The methods disagree on it if two put it in opposite orders, each by more than any stated margin, and it's otherwise too close to tell if one is within that margin. Signs are counted likewise. A percentage is null where the mean size is within the margin. Agreement between methods doesn't show that they're right.", "quantities": [{"quantity": "the binding energy against the free atoms or radicals, in eV, with the Fermi level at mid-gap in 4H-SiC", "methods_and_checks": ["Plane-wave PAW DFT, with waves that fade out about a cutoff of 510 eV and end at 561, the one k-point (¼, ¼, ¼) and 0.01 eV of Gaussian smearing. The meta-GGA r²SCAN and the screened hybrid HSE06 each relaxed all the atoms, at a fixed lattice. The learned potential PET-MAD proposed the forms. Each defect is in its lowest held charge, and a group such as OH is whole unless a note says otherwise. A layer's band edges are calculated apart, in the same functional on a k-mesh, and lined up by the potential at its inner atoms. They are the bulk material's, and lack a thin layer's confinement, though a monolayer's are those of the lone sheet. A crystal's have r²SCAN's shift from spin–orbit coupling, which nothing else has, and a glass's lie in the tails of its bands. Against 10 measured activation energies of H₂'s reaction with dangling bonds and of the H's loss, with zero-point terms, HSE06 was 0.35 eV off on average (16% of their size). That missed our marks, but beat predicting no change between like cases. The others' mean misses were: HISS 0.36 eV (17%), r²SCAN 0.39 eV (18%). At the Si and Ge of a channel, its barriers counted from H₂ in the gas were on average 0.33 eV too low (21%), and its energies to free an H atom 0.48 eV too high (18%). Some of the measured barriers count from H₂ dissolved in the oxide, which could move that first error by 0.1 eV (6%) either way. Those are all in Si, SiGe, SiC or SiO₂, and no other material's, passivant's or step's energy was checked. r²SCAN's anharmonic X–H stretches were on average 2.6% from 12 measured ones, some of them on free surfaces. That failed our check, as it did no better between like cases than predicting no change. Against 10 measured levels of dangling bonds at Si and SiC under SiO₂, HSE06 was 0.58 eV off on average (28% of the gap). That failed our check, as it did no better between like cases than predicting no change. On Si its +1/0 levels were on average 0.31 eV too low (28%), and its 0/−1 levels 0.13 eV too high (12%). On SiC those of a C adatom over a second-layer C, which may not be the measured centre, were 2.01 eV too high (62%). On the hollow site, which was tried afterwards, its +1/0 level was 0.43 eV too low (13%), and its 0/−1 level 0.92 eV too high (28%). Against 46 measured levels of main-group defects in bulk crystals, placed in the middle of such stacks' channels, HSE06 gave a value for 43, and was 0.13 eV off on average (7% of the gap). That missed our marks, but beat predicting no change between like cases. Against 24 measured levels of transition metals placed likewise, HSE06 was 0.18 eV off on average (13% of the gap). That passed our check. Against 9 measured levels in insulators, which are less surely assigned, HSE06 gave a value for 7, and was 0.54 eV off on average (8% of the insulator's calculated gap), mostly too low. That missed our marks, but beat predicting no change between like cases. Against 36 measured valence offsets at insulators, HSE06 was 0.73 eV off on average (36% of their size), mostly too low. That missed our marks, but beat predicting no change between like cases. HSE06's isotropic hyperfine couplings were a median of 22% from 9 measured ones. That missed our marks, but beat predicting no change between like cases. For SiO₂ on the polar faces of 4H-SiC (model 2), the HSE06 barrier for holes from 4H-SiC into amorphous SiO₂, at its (0001) face, is 0.59 eV (21%) under the median of 4 laboratories' measurements, which span 1.1 eV. For SiO₂ on the polar faces of 4H-SiC (model 2), the HSE06 barrier for electrons from the valence edge of 4H-SiC into amorphous SiO₂, at its (0001) face, is 0.77 eV (13%) under one laboratory's measurement. On SiO₂ on the polar faces of 4H-SiC (model 2): The disorder of so small a cell leaves a built-in field of about 0.6 V/nm in the film, in HSE06, which shifts its levels with depth."], "members": [{"member": "F", "note": "The stack was built round an H atom at this site, so a larger passivant may have less room than one that was there as the insulator grew.", "HSE06": 3.52, "HISS": 3.51, "r²SCAN": 3.6}, {"member": "H", "HSE06": 4.43, "HISS": 4.45, "r²SCAN": 4.39}], "agreement": {"margin": 0.05, "all methods": {"on_each_member's_sign": {"agree": 2, "disagree": 0}, "on_each_pair's_order": {"agree": 1, "disagree": 0}}, "HISS against HSE06": {"on_each_member's_sign": {"agree": 2, "disagree": 0}, "on_each_pair's_order": {"agree": 1, "disagree": 0}, "mean_difference": 0.005, "mean_absolute_difference_as_percent_of_the_mean_size": 0.4, "mean_absolute_difference_in_changes_between_members_as_percent_of_their_mean_size": 3.3}, "r²SCAN against HSE06": {"on_each_member's_sign": {"agree": 2, "disagree": 0}, "on_each_pair's_order": {"agree": 1, "disagree": 0}, "mean_difference": 0.02, "mean_absolute_difference_as_percent_of_the_mean_size": 1.5, "mean_absolute_difference_in_changes_between_members_as_percent_of_their_mean_size": 13.2}}}, {"quantity": "the energy that passivation takes up, in eV, with atoms exchanged with their elements and the Fermi level at mid-gap in 4H-SiC", "methods_and_checks": ["Plane-wave PAW DFT, with waves that fade out about a cutoff of 510 eV and end at 561, the one k-point (¼, ¼, ¼) and 0.01 eV of Gaussian smearing. The meta-GGA r²SCAN and the screened hybrid HSE06 each relaxed all the atoms, at a fixed lattice. The learned potential PET-MAD proposed the forms. Each defect is in its lowest held charge, and a group such as OH is whole unless a note says otherwise. A layer's band edges are calculated apart, in the same functional on a k-mesh, and lined up by the potential at its inner atoms. They are the bulk material's, and lack a thin layer's confinement, though a monolayer's are those of the lone sheet. A crystal's have r²SCAN's shift from spin–orbit coupling, which nothing else has, and a glass's lie in the tails of its bands. Against 10 measured activation energies of H₂'s reaction with dangling bonds and of the H's loss, with zero-point terms, HSE06 was 0.35 eV off on average (16% of their size). That missed our marks, but beat predicting no change between like cases. The others' mean misses were: HISS 0.36 eV (17%), r²SCAN 0.39 eV (18%). At the Si and Ge of a channel, its barriers counted from H₂ in the gas were on average 0.33 eV too low (21%), and its energies to free an H atom 0.48 eV too high (18%). Some of the measured barriers count from H₂ dissolved in the oxide, which could move that first error by 0.1 eV (6%) either way. Those are all in Si, SiGe, SiC or SiO₂, and no other material's, passivant's or step's energy was checked. r²SCAN's anharmonic X–H stretches were on average 2.6% from 12 measured ones, some of them on free surfaces. That failed our check, as it did no better between like cases than predicting no change. Against 10 measured levels of dangling bonds at Si and SiC under SiO₂, HSE06 was 0.58 eV off on average (28% of the gap). That failed our check, as it did no better between like cases than predicting no change. On Si its +1/0 levels were on average 0.31 eV too low (28%), and its 0/−1 levels 0.13 eV too high (12%). On SiC those of a C adatom over a second-layer C, which may not be the measured centre, were 2.01 eV too high (62%). On the hollow site, which was tried afterwards, its +1/0 level was 0.43 eV too low (13%), and its 0/−1 level 0.92 eV too high (28%). Against 46 measured levels of main-group defects in bulk crystals, placed in the middle of such stacks' channels, HSE06 gave a value for 43, and was 0.13 eV off on average (7% of the gap). That missed our marks, but beat predicting no change between like cases. Against 24 measured levels of transition metals placed likewise, HSE06 was 0.18 eV off on average (13% of the gap). That passed our check. Against 9 measured levels in insulators, which are less surely assigned, HSE06 gave a value for 7, and was 0.54 eV off on average (8% of the insulator's calculated gap), mostly too low. That missed our marks, but beat predicting no change between like cases. Against 36 measured valence offsets at insulators, HSE06 was 0.73 eV off on average (36% of their size), mostly too low. That missed our marks, but beat predicting no change between like cases. HSE06's isotropic hyperfine couplings were a median of 22% from 9 measured ones. That missed our marks, but beat predicting no change between like cases. For SiO₂ on the polar faces of 4H-SiC (model 2), the HSE06 barrier for holes from 4H-SiC into amorphous SiO₂, at its (0001) face, is 0.59 eV (21%) under the median of 4 laboratories' measurements, which span 1.1 eV. For SiO₂ on the polar faces of 4H-SiC (model 2), the HSE06 barrier for electrons from the valence edge of 4H-SiC into amorphous SiO₂, at its (0001) face, is 0.77 eV (13%) under one laboratory's measurement. On SiO₂ on the polar faces of 4H-SiC (model 2): The disorder of so small a cell leaves a built-in field of about 0.6 V/nm in the film, in HSE06, which shifts its levels with depth."], "members": [{"member": "F", "note": "The stack was built round an H atom at this site, so a larger passivant may have less room than one that was there as the insulator grew.", "HSE06": -2.74, "HISS": -2.86, "r²SCAN": -2.75}, {"member": "H", "HSE06": -2.16, "HISS": -2.19, "r²SCAN": -2.06}], "agreement": {"margin": 0.05, "all methods": {"on_each_member's_sign": {"agree": 2, "disagree": 0}, "on_each_pair's_order": {"agree": 1, "disagree": 0}}, "HISS against HSE06": {"on_each_member's_sign": {"agree": 2, "disagree": 0}, "on_each_pair's_order": {"agree": 1, "disagree": 0}, "mean_difference": -0.075, "mean_absolute_difference_as_percent_of_the_mean_size": 3.1, "mean_absolute_difference_in_changes_between_members_as_percent_of_their_mean_size": 15.5}, "r²SCAN against HSE06": {"on_each_member's_sign": {"agree": 2, "disagree": 0}, "on_each_pair's_order": {"agree": 1, "disagree": 0}, "mean_difference": 0.045, "mean_absolute_difference_as_percent_of_the_mean_size": 2.2, "mean_absolute_difference_in_changes_between_members_as_percent_of_their_mean_size": 19.0}}}]}